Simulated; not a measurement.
{"formula": "YPt2O4", "space_group": "I4_1/a", "property": "optical response and colour of a metal", "method": {"name": "r²SCAN", "program": "dft", "known_error": "In our tests on 21 metals, its reflectance near 633 nm missed the measured one by 4 percentage points in the median, but by 19 to 28 in copper, TiN and AuAl₂, and in an earlier test by 38 in VN."}, "notes": ["The spectrum is that of independent particles, without local fields or spin–orbit coupling. The free electrons' damping isn't calculated, but taken as 0.1 eV. The transitions between bands are smeared by 0.1 eV, and their lifetimes, which would smooth peaks and dips, are left out.", "A reflectance is a flat surface's at normal incidence, and the colour is that of its mirror reflection in daylight. They and ε are means over polarisations. The film is free-standing and has that mean ε, and the sunlight is AM1.5G. The sphere is far smaller than the wavelength, and a value for a range is a mean over photon energy. The dip is the lowest clear local minimum from 390 to 750 nm, and its place is only rough.", "The lowest plasmon is taken as the first energy at which ε₁ rises through zero with an ε₂ under 2, or under 5 if that zero is sharp. The strongest peak of energy loss can lie far higher."], "structure": {"origin_choice": 2, "cell": {"a": 5.781, "c": 10.075}, "sites": [["Y", "4a", 0, 0.25, 0.125], ["Pt", "8d", 0, 0, 0.5], ["O", "16f", 0.1603, 0.0602, 0.3243]], "relaxed_in": "r²SCAN", "starting_structure": "a guess, made by putting other elements into another crystal's structure, and relaxing or resizing it with learned potentials"}, "values": {"unscreened_plasma_energy_of_free_electrons_eV": 3.61, "least_unscreened_plasma_energy_over_polarisations_eV": 0.29, "polarisation_of_plasmon_and_onset": "across c", "lowest_plasmon_eV": 2.0, "interband_onset_eV": null, "width_of_clear_window_above_plasmon_eV": 0.0, "reflectance_percent": {"450 nm": 15, "550 nm": 11, "633 nm": 22, "650 nm": 25}, "permittivity_at_633_nm": {"ε1": 2.2, "ε2": 1.8}, "dip_in_reflectance": {"wavelength_nm": 520, "reflectance_percent": 10}, "interband_ε2": {"0.5 eV": 6.9, "0.75 eV": 3.0, "1 eV": 1.7, "1.25 eV": 1.9, "1.5 eV": 2.0, "2 eV": 1.6, "3 eV": 0.86, "5 eV": 3.2}, "colour_CIELAB": {"L*": 43, "a*": 18, "b*": -4, "C*": 19}, "sunlight_absorbed_by_an_opaque_piece_percent": 60, "daylight_through_a_10_nm_film_percent": 86, "width_of_hyperbolic_range_eV": 1.38, "absorption_of_a_small_sphere_in_water_um2_per_um3": {"400 to 700 nm": 9.2, "700 to 1350 nm": 22}, "mean_interband_ε2_from_800_to_2500_nm": 2.7}, "ground_state": {"method": "r²SCAN", "program": "dft", "energy_above_hull_meV_per_atom": 18, "magnetic_order": "none"}, "notes_on_the_results": {"notes": ["The free electrons' plasma energy is 3.61 eV (4.4 across c and 0.3 along c). The plasmon is given for light polarised across c, where the crystal conducts best. With the transitions between bands, the lowest plasmon lies at 2.00 eV, where that polarisation's ε₁ rises through zero and ε₂, with the free electrons' part, is 1.8. By axis, the lowest plasmons are: 2.00 eV across c and none under 8 eV (a zero at 7.64 eV is too damped) along c.", "Up to 8 eV, the mean ε₂ of the transitions between bands has local peaks of 8.3 at 4.2 eV and 7.4 at 6.6 eV. For light polarised across c, the ε₂ of the transitions between bands is already over 1 at 0.3 eV, the lowest energy that is looked at, so no onset is given. But it falls under 1 higher up. Counting only energies below 5 eV, it stays there longest from 2.32 eV, and that stretch ends at 3.09 eV. It is over 1 at the plasmon, so no clear window, in which it would stay under 1, opens there.", "At 633 nm, by axis, ε is −0.20 + 1.8i across c and 7.0 + 1.8i along c.", "Between 0.5 and 5 eV, a small sphere of it in water absorbs with its most prominent peak at 1.57 eV, where its cross-section for each volume is 49 μm² per μm³ and ε is −3.3 + 2.3i for the polarisation that absorbs most. The sphere's plasmon needs ε₁ near −3.5 and a small ε₂.", "From 0.3 eV, the lowest energy that is looked at, to 1.68 eV the crystal is hyperbolic: ε₁ is negative for one polarisation and positive for another, and in both larger in size than ε₂. The loss matters least at 0.88 eV, where ε is −24 + 5.1i across c and 8.1 + 1.1i along c. Its upper end is set by the negative ε₁, and just beyond it ε is −2.1 + 2.1i across c.", "The remaining notes are on the crystal's structure and ground state.", "Spin–orbit coupling takes the ground state's density of states at the Fermi level from 0.28 to 0.22 per eV per atom."]}, "run_times": {"this_property": ["r²SCAN single point with independent-particle optics (14 atoms, 432 k-points, 157 bands, k·p interpolation between the k-points): 2.7 min on 4 vCPUs (AMD EPYC)."]}}